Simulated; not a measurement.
{"material": "amorphous Sb₃₇S₆₃", "nominal_atomic_percent": {"S": 63.0, "Sb": 37.0}, "how_its_cells_were_made": "A learned potential (a NEP) cooled 6 melts of about 100 atoms (starting temperature 1200 K) at 0.7 K/ps, under 0.3 GPa, and another, PET-MAD, annealed them. VASP, in r²SCAN+rVV10 without spin, then relaxed each glass's atoms and volume at 0 K. The melts were cooled under a load, which was chosen to bring six trial glasses near their measured densities. So fast a quench leaves more disorder than a real glass has, and the composition may really crystallise or unmix.", "cell": "Number 3 of 6. One cell's values scatter about the glass's.", "atoms_in_the_cell": {"S": 62, "Sb": 36}, "structure": {"method": "A learned potential's quench, last relaxed in r²SCAN+rVV10 by our DFT code.", "cubic_cell_side_angstrom": 13.855, "positions_angstrom": {"S": [[12.58, 10.48, 12.34], [13.82, 2.39, 1.48], [1.9, 13.16, 2.87], [11.78, 7.24, 12.03], [1.27, 4.92, 12.07], [6.98, 4.38, 9.23], [6.14, 1.09, 7.96], [2.97, 0.15, 9.18], [6.77, 7.34, 1.25], [11.4, 3.19, 5.1], [3.7, 11.84, 11.69], [10.5, 4.67, 8.47], [2.26, 10.2, 5.07], [6.7, 6.79, 11.73], [4.85, 10.47, 2.72], [6.13, 10.57, 13.39], [5.3, 10.57, 8.51], [0.81, 12.77, 6.69], [1.83, 8.89, 11.08], [12.61, 6.05, 1.1], [8.7, 1.18, 5.44], [5.23, 4.45, 0.27], [8.83, 8.97, 11.61], [8.64, 3.54, 13.52], [6.96, 9.59, 9.11], [12.48, 13.68, 3.95], [5.71, 3.55, 5.63], [2.07, 5.61, 1.6], [9.06, 0.86, 11.01], [9.81, 6.0, 3.0], [9.25, 12.07, 13.46], [1.37, 10.15, 9.49], [3.48, 0.53, 5.54], [12.05, 2.71, 12.24], [2.13, 4.1, 5.26], [1.07, 6.65, 8.51], [11.22, 0.17, 7.29], [4.27, 7.25, 9.24], [3.72, 7.83, 13.52], [11.49, 6.96, 5.86], [10.58, 0.8, 1.16], [7.57, 6.55, 6.81], [10.23, 11.81, 10.0], [3.86, 2.39, 2.65], [12.31, 10.36, 5.41], [1.54, 10.04, 1.42], [13.62, 10.48, 2.28], [10.21, 6.08, 12.32], [4.1, 2.91, 10.67], [0.81, 3.14, 8.79], [10.21, 8.91, 0.88], [0.56, 7.57, 3.95], [7.49, 2.78, 2.5], [11.49, 8.55, 8.71], [7.64, 12.91, 2.91], [13.51, 13.5, 9.99], [1.63, 0.06, 13.38], [6.4, 9.1, 5.54], [8.18, 11.78, 6.77], [9.23, 9.5, 4.02], [5.05, 0.83, 13.58], [3.82, 6.89, 5.92]], "Sb": [[4.18, 5.03, 4.28], [12.63, 12.13, 8.06], [0.74, 6.82, 13.67], [5.17, 0.7, 10.21], [6.63, 1.13, 4.09], [11.12, 8.16, 3.15], [4.12, 2.25, 7.17], [13.72, 5.09, 10.04], [3.47, 2.73, 0.21], [10.85, 13.26, 11.99], [12.25, 4.77, 6.77], [5.81, 11.35, 6.11], [11.47, 3.06, 0.79], [0.35, 11.74, 4.47], [7.85, 11.26, 11.65], [12.92, 1.3, 5.91], [8.38, 4.27, 7.21], [6.63, 6.85, 9.23], [4.29, 9.39, 11.62], [8.71, 9.2, 6.44], [3.69, 12.66, 0.19], [8.16, 1.27, 0.68], [1.81, 1.8, 10.61], [11.03, 9.52, 10.75], [9.78, 3.18, 11.36], [13.59, 8.36, 6.19], [9.38, 12.84, 4.68], [0.09, 5.29, 3.04], [4.47, 5.77, 12.19], [7.03, 9.81, 1.76], [0.79, 11.67, 11.34], [1.95, 1.76, 4.08], [3.0, 8.79, 3.16], [9.1, 6.8, 0.82], [13.8, 13.77, 1.4], [3.14, 5.52, 7.82]]}}, "density": {"method": "The volume that VASP's r²SCAN+rVV10 gave after the learned potential's quench.", "known_error": "It was about 4% under the measured density in 32 chalcogenide glasses and films.", "g_per_cm3": 3.98}, "thermal_conductivity": {"method": "Calculated by the harmonic theory of Allen and Feldman, in r²SCAN+rVV10 without spin, by our plane-wave PAW DFT code. That relaxed the cell's atoms again at its volume, to 0.003 eV/Å, and found its force constants by perturbation theory, at 300 eV and Γ. They were interpolated to 4×4×4 wavevectors. The long-ranged forces of the Born charges are left out in this cell, where the filled and empty levels at that k-point, which may be a defect's, lie within 0.5 eV, and the levels there are smeared by 0.05 eV. A mode's diffusivity sums its couplings to the others by the heat flux, and we gave that sum's delta function a Gaussian's standard deviation of 0.49 meV, which is four spacings of the lower half of the modes. The modes have Bose–Einstein statistics, and the structure is frozen at every temperature. Anharmonicity, the long free paths of sound waves, any electrons' heat and a film's interfaces are left out.", "known_error": "It usually reads low, and it failed its check on changes. For about 35 chalcogenide glasses and films at room temperature, it gave a median of about 0.75 of the measured value, and 0.6 to 1.15 for eight in ten. Most bulk selenides read about 0.7, as did Ge₂Sb₂Te₅, the best-measured film, while one laboratory's films and two Te-rich glasses mostly read high. It followed the changes among bulk Ge–Ga–Se glasses, but among like tellurides it did worse than assuming none. Other temperatures are unchecked, and many such glasses soften or crystallise below 600 K.", "cautions": ["Some of these results are doubtful; see the notes after them."], "at_300_k_w_per_m_k": 0.207, "along_x_y_and_z_at_300_k_w_per_m_k": [0.197, 0.215, 0.209], "by_temperature_w_per_m_k": {"100 K": 0.165, "150 K": 0.186, "200 K": 0.197, "250 K": 0.203, "300 K": 0.207, "400 K": 0.211, "500 K": 0.213, "600 K": 0.214}, "notes_on_the_results": {"cautions": ["In this cell, some interpolated modes away from Γ are imaginary, and are left out."]}}, "run_times": ["r²SCAN+rVV10 relaxation, perturbation theory and Allen–Feldman sums in our DFT code (98 atoms): 508 s on 16 vCPUs (AMD EPYC)."]}